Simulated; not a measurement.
{"formula": "Tl3VS4", "space_group": "I-43m", "property": "relaxed structure and ground state", "method": {"name": "r²SCAN", "program": "dft", "spin_orbit_shift_from": {"band gap": "r²SCAN+SOC", "formation energy": "r²SCAN+SOC"}, "in_general": "The crystal is relaxed with density functional theory in a plane-wave PAW code, using r²SCAN, a meta-GGA functional, with spin. DFT starts from a learned potential's guess (PET-MAD or PET-OMat) where that lies near the starting structure, and from the starting structure too where the guess goes far. A few collinear magnetic orders are tried wherever a moment survives, and the relaxation keeps the starting symmetry unless such an order lowers it. All this is at 0 K, for perfectly ordered crystals, without zero-point energy, spin–orbit coupling, a Hubbard U or long-range dispersion forces."}, "structure": {"cell": {"a": 7.591}, "sites": [["Tl", "6b", 0, 0.5, 0.5], ["V", "2a", 0, 0, 0], ["S", "8c", 0.1639, 0.1639, 0.1639]], "relaxed_in": "r²SCAN", "starting_structure": "a measured one from the Crystallography Open Database", "before_relaxation": {"space_group": "I-43m", "cell": {"a": 7.504}, "sites": [["Tl", "6b", 0, 0.5, 0.5], ["V", "2a", 0, 0, 0], ["S", "8c", 0.167, 0.167, 0.167]]}}, "values": {"volume_Å3_per_atom": 27.33, "density_g_per_cm3": 6.02, "formation_energy_eV_per_atom": -0.738, "cohesive_energy_eV_per_atom": 3.58, "band_gap_eV": 2.18, "least_direct_gap_eV": 2.18, "formation_energy_with_spin_orbit_eV_per_atom": -0.682, "band_gap_with_spin_orbit_eV": 2.16, "magnetic_order": "none"}, "measured": ["Measured at an unlisted temperature: a = 7.504 Å (Comptes Rendus Hebdomadaires des Seances de l'Academie des Sciences, Serie C, Sciences Chimiques 287, 47, 1978; COD 1530958). The relaxed volume is 3.5% larger. In the measured cell, the relaxed fractional coordinates put every atom within 0.04 Å of its measured place."], "notes_on_the_results": {"notes": ["Relaxed Tl₃VS₄: space group I-43m, 8 atoms in the primitive cell, 27.33 Å³ per atom, 6.02 g/cm³", "Neighbours: Tl has 4 S at 3.10 Å, 4 Tl at 3.80 Å and 2 V at 3.80 Å. V has 4 S at 2.15 Å [VS₄ tetrahedron]. S has 1 V at 2.15 Å and 3 Tl at 3.10 Å.", "Formation energy: −0.738 eV per atom, from hcp Tl (space group P6_3/mmc), bcc V (space group Im-3m) and orthorhombic S₈ (space group Fddd).", "Magnetism: no moments survive from a start with parallel spins.", "Band gap (r²SCAN): 2.18 eV, direct, at N.", "Band gap in r²SCAN, with spin–orbit coupling: 2.16 eV, against 2.18 eV without it. With it the gap is direct, or nearly so.", "In r²SCAN the coupling raises the formation energy by 0.056 eV per atom, to −0.682."]}, "run_times": {"this_calculation": ["r²SCAN single point, 2 runs (8 atoms): 3 s (3×3×3 k-mesh) and 10 s (4×4×4 k-mesh, spin-polarised) on 4 vCPUs (AMD EPYC).", "r²SCAN relaxation, 2 runs (8 atoms): 7 s (4×4×4 k-mesh, 5 steps) and 7 s (6×6×6 k-mesh, 2 steps) on 4 vCPUs (AMD EPYC).", "r²SCAN single point with band energies, 2 runs (8 atoms, 4×4×4 k-mesh): 5 s (bands at 23 k-points) and 7 s (bands at 32 k-points) on 4 vCPUs (AMD EPYC).", "r²SCAN+SOC single point with band energies (8 atoms, 3×3×3 k-mesh, bands at 9 k-points): 9 s on 4 vCPUs (AMD EPYC).", "Together these used 3.2 vCPU-minutes."]}}